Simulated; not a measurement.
{"formula": "MgCoIn2", "space_group": "Cmcm", "property": "Bader charges", "method": {"name": "r²SCAN, with Bader's analysis of the density", "program": "our DFT code", "known_error": "In our tests on over 100 crystals, our DFT code's and VASP's mean charges of an element differed by 0.01 e in the median, and by about 0.3 e at most, in perchlorates, where our DFT code's match a calculation with all the electrons."}, "notes": ["A Bader charge is not an oxidation state: in a salt it's usually smaller, and in an alloy it also counts how the atoms share the space.", "Our own script averages the atoms' charges, and gives any maximum of the density on a bond between two like atoms of a non-metal or metalloid to those atoms.", "Electrons between the atoms, as in an electride, count as an atom's unless the density has a maximum there.", "The remaining notes are on the crystal's structure and ground state.", "r²SCAN puts the magnetic metals Cr, Fe and Co too low in energy beside many of their compounds, so one that has been made can seem unstable, most of all where that element is among its competing phases.", "r²SCAN can give a metal moments that are too large, or that the real one lacks, and can choose the wrong order."], "values": {"mean_charges_e": {"Mg": 1.53, "Co": -1.01, "In": -0.26}, "mean_basin_volumes_Å3": {"Mg": 7.0, "Co": 20.4, "In": 24.5}}, "structure": {"cell": {"a": 3.512, "b": 10.184, "c": 8.54}, "sites": [["Mg", "4c", 0, 0.059, 0.25], ["Co", "4c", 0, 0.7654, 0.25], ["In", "8f", 0, 0.3606, 0.0487]], "relaxed_in": "r²SCAN", "starting_structure": "a calculated one from the Alexandria database"}, "ground_state": {"method": "r²SCAN", "program": "our DFT code", "energy_above_hull_meV_per_atom": 85, "magnetic_order": "ferromagnetic"}, "run_times": {"this_property": ["Our DFT code, r²SCAN single point with Bader charges (8 atoms, 600 k-points, spin-polarised): 35 s on 16 vCPUs (AMD EPYC)."]}}